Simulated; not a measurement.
{"material": "amorphous SiO₂/largely crystalline HfO₂ with an oxide layer of 50% Rb and 50% Tb", "family": "dipole layers between amorphous silica and largely crystalline hafnia", "design": {"dopant": "Rb", "codopant": "Tb", "share": 50}, "added_cations_1e14_per_cm2": {"Rb": 3.63, "Tb": 3.63}, "method": "Learned potentials made this structure. NEP89 quenched the two films, and PET-MAD relaxed them, and then, with every mass set to 25 u, melted the middle of the stack at 5000 K, held it at 3200 K for 4.5 ps, cooled it to 1400 K in 9 ps and then to 100 K, and relaxed it. r²SCAN in our DFT code at 500 eV (PAW, Γ point, dipole correction) then relaxed it for up to 12 steps, towards 0.12 eV/Å. Atoms tagged 0 stayed where the potentials put them, and those tagged 2 moved as one body. The undoped stacks' and crystalline oxides' values were calculated beforehand in our DFT code, with the same PAW files. A threshold shift is the vacuum step of a blank, which is the same stack with a layer of HfO₂, less this stack's. The learned potential is poor for open 4f shells, so it melted Y in place of Tb, and only the DFT relaxation tells the two apart. There Tb is trivalent, with its 4f electrons held in the core, so their levels are left out of the gap.", "check_against_measurements": "This method missed its check: for six elements, differences between mean shifts were 0.32 V off, where 0.25 was allowed and predicting no change gives 0.44. That supports a large change's direction, and not its size. The other quantities are unchecked. No measured shift was compared for Rb. No measured shift was compared for Tb.", "limits": "There is no silicon channel, gate metal or fixed charge, and the layer was put at the interface by hand. The potentials have no explicit long-range electrostatics. PET-MAD's energies favour large dipoles more than r²SCAN's do, so it probably exaggerates differences between layers. The slab's free faces can set its gap. The melt's height is fixed by an assumed volume for each oxide, which the added thickness mostly repeats.", "note": "This is one small glass. Its step scatters from glass to glass by 0.6 to 1.2 V, depending on the layer, so only the mean of many is a prediction. A state's shares are as our DFT code divides it among the atoms, and another division would give other shares.", "caution": "Some of these results are doubtful; see the notes after them.", "zero_of_the_shifts": "The blank only adds HfO₂ to HfO₂, which should shift nothing, yet its vacuum step lies 0.26 ± 0.05 V from that of the stack with no layer, for an unknown cause. So the zero of these shifts is unsure by about that much, and those from the blank were mostly more negative than the measured ones.", "threshold_shift_of_all_cells_V": {"mean": -1.155, "standard_error": 0.095, "cells": 125, "mean_from_the_stack_with_no_layer": -0.887}, "r2SCAN": {"vacuum_step_hafnia_less_silica_eV": -0.178, "slab_gap_eV": 4.105, "highest_filled_state_shares": {"O": 0.93, "Si": 0.06, "Hf": 0.0, "Tb": 0.0, "Rb": 0.02}, "lowest_empty_state_shares": {"O": 0.67, "Si": 0.23, "Hf": 0.02, "Tb": 0.01, "Rb": 0.06}, "threshold_shift_V": -0.369, "largest_force_left_eV_per_angstrom": 0.074, "dopants": {"Rb": {"effective_coordination_number": 5.64, "oxygen_bond_angstrom": 2.905, "share_of_its_oxygens_on_Si": 0.91, "share_of_its_oxygens_on_Hf": 0.22}, "Tb": {"effective_coordination_number": 5.56, "oxygen_bond_angstrom": 2.307, "share_of_its_oxygens_on_Si": 0.36, "share_of_its_oxygens_on_Hf": 0.77}}, "Si_O_Si_bridges": 42, "oxygens_on_one_Si": 12, "O_O_bonds": 0}, "structure_from_the_learned_potentials": {"cell_angstrom": [10.5, 10.5, 29.0], "elements": "O O Si Si O O O O O Si O O O Si Si Si O O Si O Si O O Si O Si O Si O O O O O O O Si Si O Si O Si Si Si O O O Si Si O Si O O O O Si O O Si O O O O O O Si O O O O O Si O Hf O O O O Hf Hf Hf O O O O O Hf O Hf O Hf O O O O Hf Hf O O Hf O O O Hf Hf Hf O O O O Hf O O Hf O O Hf Hf O O O O O O O O Hf O Hf O O O O Hf O O O Hf Hf O Hf O O Hf O O O Tb O O Rb Tb Tb O Rb Tb O Rb O O Rb", "tags": "0101110001010011111010110011101101100000001000010100000110111011010100112212122211112121211122221212111212221122211211221221111211121221222112121111111111111111", "positions_angstrom": [[4.548, 9.423, 6.139], [9.827, 3.481, 9.226], [1.286, 8.733, 8.748], [0.505, 2.405, 9.649], [5.642, 6.864, 10.73], [3.909, 10.314, 9.71], [8.358, 1.677, 8.309], [8.595, 7.397, 7.603], [8.01, 4.345, 7.414], [4.564, 5.824, 10.069], [7.079, 8.586, 5.65], [10.385, 1.209, 10.613], [4.397, 6.359, 8.526], [4.321, 5.8, 7.03], [7.211, 6.817, 11.332], [6.28, 9.486, 16.142], [9.285, 9.224, 9.838], [1.069, 5.683, 14.722], [0.487, 6.129, 13.298], [0.946, 1.65, 8.291], [9.308, 7.695, 9.078], [2.76, 8.645, 8.061], [6.028, 1.384, 9.571], [4.556, 3.364, 11.835], [8.089, 6.135, 5.423], [7.242, 4.876, 6.07], [7.312, 7.895, 12.513], [4.322, 1.286, 9.541], [5.906, 7.874, 15.968], [6.336, 0.711, 5.167], [8.336, 6.909, 10.111], [2.978, 5.825, 10.585], [6.229, 2.314, 7.207], [7.478, 5.3, 11.874], [3.139, 3.992, 12.391], [0.662, 1.818, 6.68], [0.393, 9.435, 6.073], [3.767, 2.085, 8.141], [6.037, 2.273, 5.609], [2.039, 2.406, 6.105], [8.977, 3.139, 7.878], [6.831, 1.205, 8.207], [10.369, 10.058, 10.753], [0.237, 0.528, 5.774], [6.647, 10.227, 7.586], [4.456, 2.57, 5.468], [3.451, 2.866, 6.724], [0.515, 8.973, 13.569], [1.895, 8.942, 5.632], [2.124, 4.598, 11.284], [9.952, 2.892, 6.596], [6.951, 3.549, 5.098], [3.434, 4.455, 7.006], [9.718, 8.455, 5.48], [8.378, 7.651, 6.015], [4.114, 2.049, 11.001], [1.616, 3.363, 10.332], [3.227, 8.516, 6.487], [10.214, 9.765, 12.354], [0.831, 5.144, 12.061], [6.671, 0.251, 20.267], [3.613, 6.975, 6.159], [5.518, 3.126, 13.088], [5.078, 4.357, 10.578], [6.135, 9.835, 6.089], [9.357, 6.17, 13.406], [0.512, 7.299, 8.925], [1.06, 7.601, 12.845], [0.296, 9.447, 7.686], [5.799, 5.492, 6.463], [8.179, 4.943, 13.329], [1.294, 9.502, 10.183], [1.455, 0.248, 22.373], [5.29, 9.002, 21.894], [1.281, 7.467, 20.171], [0.086, 0.251, 23.846], [0.256, 8.404, 17.667], [9.292, 1.997, 23.473], [1.454, 7.248, 22.372], [9.292, 8.996, 23.476], [4.827, 8.552, 18.477], [6.029, 1.623, 17.889], [9.712, 0.431, 18.958], [9.293, 5.607, 19.168], [5.335, 7.25, 23.852], [5.565, 5.376, 19.652], [8.146, 0.247, 23.901], [4.234, 7.166, 16.977], [2.567, 1.998, 22.089], [0.556, 5.577, 19.76], [1.221, 3.748, 20.238], [10.27, 0.682, 16.246], [0.087, 7.25, 23.846], [8.146, 3.748, 23.9], [4.039, 8.996, 23.477], [6.703, 7.248, 22.378], [2.443, 7.702, 16.316], [0.039, 5.503, 21.888], [0.571, 2.004, 19.29], [7.815, 1.998, 22.09], [1.38, 0.123, 20.224], [2.044, 2.402, 17.996], [3.174, 4.156, 17.673], [1.454, 3.748, 22.372], [4.036, 1.08, 17.361], [8.146, 7.247, 23.902], [5.335, 0.249, 23.85], [7.815, 5.499, 22.089], [9.185, 6.09, 16.37], [5.641, 2.01, 19.775], [7.817, 8.997, 22.09], [5.335, 3.749, 23.852], [4.039, 5.497, 23.478], [3.857, 6.022, 18.664], [7.646, 3.226, 16.349], [4.04, 1.996, 23.479], [6.712, 8.948, 19.385], [6.356, 7.145, 20.273], [0.04, 9.002, 21.889], [5.289, 5.502, 21.894], [4.354, 3.587, 19.159], [0.086, 3.749, 23.844], [2.894, 3.748, 23.9], [4.049, 0.787, 19.422], [3.992, 2.786, 16.314], [8.415, 4.671, 17.584], [4.94, 10.378, 16.023], [6.704, 0.247, 22.378], [8.582, 8.401, 19.577], [6.656, 3.734, 20.276], [8.787, 3.514, 13.426], [2.894, 0.247, 23.9], [1.043, 9.755, 16.291], [0.039, 2.002, 21.887], [2.568, 8.998, 22.086], [7.16, 9.68, 17.521], [9.291, 5.497, 23.474], [6.703, 3.748, 22.378], [5.288, 2.003, 21.894], [0.631, 6.657, 16.456], [9.546, 2.972, 18.311], [2.894, 7.247, 23.899], [10.32, 9.13, 19.602], [2.567, 5.498, 22.088], [1.342, 5.327, 17.782], [7.361, 9.736, 14.975], [7.949, 7.575, 14.694], [1.613, 9.912, 14.265], [10.2, 8.4, 14.897], [7.848, 2.774, 11.086], [5.784, 3.86, 15.304], [8.403, 1.26, 17.265], [7.101, 5.473, 14.444], [6.314, 0.156, 12.667], [3.18, 9.366, 19.692], [6.603, 5.367, 17.966], [0.682, 2.626, 14.42], [4.234, 5.3, 16.21], [2.509, 10.209, 17.545], [3.507, 8.697, 11.69]]}, "structure_after_r2SCAN": {"cell_angstrom": [10.5, 10.5, 29.0], "elements": "O O Si Si O O O O O Si O O O Si Si Si O O Si O Si O O Si O Si O Si O O O O O O O Si Si O Si O Si Si Si O O O Si Si O Si O O O O Si O O Si O O O O O O Si O O O O O Si O Hf O O O O Hf Hf Hf O O O O O Hf O Hf O Hf O O O O Hf Hf O O Hf O O O Hf Hf Hf O O O O Hf O O Hf O O Hf Hf O O O O O O O O Hf O Hf O O O O Hf O O O Hf Hf O Hf O O Hf O O O Tb O O Rb Tb Tb O Rb Tb O Rb O O Rb", "tags": "0101110001010011111010110011101101100000001000010100000110111011010100112212122211112121211122221212111212221122211211221221111211121221222112121111111111111111", "positions_angstrom": [[4.548, 9.423, 6.139], [9.822, 3.516, 9.208], [1.286, 8.733, 8.748], [0.506, 2.454, 9.622], [5.596, 6.922, 10.681], [3.92, 10.318, 9.74], [8.358, 1.677, 8.309], [8.595, 7.397, 7.603], [8.01, 4.345, 7.414], [4.528, 5.87, 10.062], [7.079, 8.586, 5.65], [10.363, 1.27, 10.564], [4.397, 6.359, 8.526], [4.321, 5.8, 7.03], [7.164, 6.879, 11.249], [6.148, 9.841, 15.786], [9.251, 9.276, 9.722], [0.979, 5.884, 14.534], [0.387, 6.279, 13.104], [0.946, 1.65, 8.291], [9.31, 7.717, 9.056], [2.76, 8.645, 8.061], [6.019, 1.399, 9.563], [4.497, 3.416, 11.79], [8.089, 6.135, 5.423], [7.242, 4.876, 6.07], [7.232, 8.019, 12.364], [4.312, 1.295, 9.54], [5.748, 8.232, 15.622], [6.336, 0.711, 5.167], [8.326, 6.948, 10.072], [2.946, 5.912, 10.561], [6.229, 2.314, 7.207], [7.407, 5.359, 11.78], [3.075, 4.048, 12.332], [0.662, 1.818, 6.68], [0.393, 9.435, 6.073], [3.767, 2.085, 8.141], [6.037, 2.273, 5.609], [2.039, 2.406, 6.105], [8.977, 3.139, 7.878], [6.831, 1.205, 8.207], [10.309, 10.122, 10.648], [0.237, 0.528, 5.774], [6.647, 10.227, 7.586], [4.456, 2.57, 5.468], [3.451, 2.866, 6.724], [0.433, 9.112, 13.359], [1.895, 8.942, 5.632], [2.081, 4.675, 11.217], [9.952, 2.892, 6.596], [6.951, 3.549, 5.098], [3.434, 4.455, 7.006], [9.718, 8.455, 5.48], [8.378, 7.651, 6.015], [4.075, 2.082, 10.976], [1.626, 3.422, 10.26], [3.227, 8.516, 6.487], [10.023, 9.849, 12.217], [0.759, 5.232, 11.924], [6.548, 0.667, 19.891], [3.613, 6.975, 6.159], [5.479, 3.228, 13.022], [5.012, 4.39, 10.525], [6.135, 9.835, 6.089], [9.268, 6.365, 13.212], [0.512, 7.299, 8.925], [0.966, 7.74, 12.629], [0.296, 9.447, 7.686], [5.799, 5.492, 6.463], [8.127, 5.103, 13.249], [1.256, 9.545, 10.157], [1.296, 0.652, 22.008], [5.131, 9.406, 21.529], [1.127, 7.861, 19.829], [-0.072, 0.655, 23.481], [0.142, 8.746, 17.386], [9.133, 2.401, 23.108], [1.295, 7.652, 22.007], [9.133, 9.4, 23.111], [4.701, 8.916, 18.106], [5.823, 2.095, 17.474], [9.548, 0.803, 18.658], [9.113, 5.964, 18.902], [5.176, 7.655, 23.487], [5.394, 5.763, 19.312], [7.988, 0.651, 23.537], [4.098, 7.488, 16.658], [2.408, 2.402, 21.724], [0.387, 5.966, 19.447], [1.084, 4.152, 19.898], [10.2, 0.98, 15.91], [-0.072, 7.654, 23.482], [7.988, 4.152, 23.535], [3.88, 9.4, 23.112], [6.544, 7.652, 22.013], [2.308, 8.013, 16.003], [-0.12, 5.907, 21.524], [0.405, 2.377, 19.028], [7.656, 2.402, 21.725], [1.24, 0.515, 19.868], [1.859, 2.742, 17.715], [2.964, 4.494, 17.389], [1.295, 4.152, 22.008], [3.894, 1.415, 17.001], [7.987, 7.651, 23.538], [5.176, 0.654, 23.486], [7.657, 5.903, 21.724], [9.051, 6.418, 16.121], [5.488, 2.399, 19.402], [7.658, 9.401, 21.725], [5.176, 4.154, 23.487], [3.88, 5.901, 23.113], [3.678, 6.413, 18.364], [7.588, 3.548, 16.098], [3.881, 2.4, 23.114], [6.556, 9.342, 19.048], [6.197, 7.53, 19.911], [-0.119, 9.406, 21.525], [5.13, 5.906, 21.53], [4.187, 3.969, 18.843], [-0.072, 4.153, 23.48], [2.735, 4.152, 23.535], [3.933, 1.133, 19.061], [3.694, 3.11, 15.978], [8.262, 5.008, 17.334], [4.832, 10.763, 15.612], [6.545, 0.651, 22.014], [8.419, 8.774, 19.181], [6.513, 4.126, 19.906], [8.826, 3.719, 13.381], [2.736, 0.651, 23.536], [0.946, 10.038, 16.0], [-0.12, 2.406, 21.522], [2.409, 9.402, 21.721], [6.975, 10.087, 17.186], [9.132, 5.902, 23.11], [6.544, 4.152, 22.013], [5.129, 2.407, 21.529], [0.49, 6.981, 16.182], [9.403, 3.326, 18.031], [2.735, 7.651, 23.534], [10.151, 9.506, 19.286], [2.408, 5.902, 21.723], [1.176, 5.665, 17.503], [7.289, 10.026, 14.666], [7.84, 7.81, 14.518], [1.55, 10.082, 13.97], [10.133, 8.591, 14.697], [7.86, 2.792, 11.154], [5.65, 4.088, 15.199], [8.327, 1.588, 16.907], [7.013, 5.678, 14.295], [6.15, 0.191, 12.355], [3.026, 9.699, 19.35], [6.412, 5.716, 17.595], [0.82, 2.906, 14.27], [4.076, 5.608, 15.942], [2.412, 10.517, 17.216], [3.488, 8.72, 11.804]]}, "notes_on_the_results": {"known_limit": "Where our DFT code holds a lanthanide's 4f shell in the core, it uses pslibrary's PAW files with an added f projector. That projector was set by agreement with VASP, so a repeat in VASP isn't wholly independent. "}, "run_times": ["melt and quench of 2 cells with the learned potential PET-MAD, 64 runs (160 atoms): 2,003 to 4,885 s each on 4 vCPUs (AMD EPYC, Intel Xeon).", "r²SCAN relaxation in our DFT code, 125 runs (160 atoms): 117 to 984 s each on 16 vCPUs (AMD EPYC, Intel Xeon).", "HSE06 single point in our DFT code, 4 runs (160 atoms): 508 to 634 s each on 16 vCPUs (AMD EPYC)."]}